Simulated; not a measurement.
{"formula": "CsBiIn2Br6", "space_group": "R3", "property": "Bader charges", "method": {"name": "r²SCAN+rVV10, with Bader's analysis of the density", "program": "our DFT code", "known_error": "In our tests on over 100 crystals, our DFT code's and VASP's mean charges of an element differed by 0.01 e in the median, and by about 0.3 e at most, in perchlorates, where our DFT code's match a calculation with all the electrons."}, "notes": ["A Bader charge is not an oxidation state: in a salt it's usually smaller, and in an alloy it also counts how the atoms share the space.", "Our own script averages the atoms' charges, and gives any maximum of the density on a bond between two like atoms of a non-metal or metalloid to those atoms.", "The values leave out spin–orbit coupling.", "The remaining notes are on the crystal's structure and ground state.", "Without spin–orbit coupling, the gap in r²SCAN+rVV10 of a compound of Pb, Bi or Po can be far wider than the real one, as it is in PbTe and Bi₂Te₃.", "With spin–orbit coupling a gap in r²SCAN+rVV10 is usually too narrow, so it needn't be nearer the real one than the gap without."], "values": {"mean_charges_e": {"Cs": 0.87, "Bi": 1.5, "In": 0.73, "Br": -0.64}, "mean_basin_volumes_Å3": {"Cs": 42.9, "Bi": 22.3, "In": 30.7, "Br": 42.2}}, "structure": {"cell": {"a": 7.888, "c": 22.164}, "sites": [["Cs", "3a", 0, 0, 0], ["Bi", "3a", 0, 0, 0.4806], ["In", "3a", 0, 0, 0.2957], ["In", "3a", 0, 0, 0.8184], ["Br", "9b", -0.0466, 0.2677, 0.5532], ["Br", "9b", 0.005, 0.5826, 0.066]], "relaxed_in": "r²SCAN+rVV10", "starting_structure": "a calculated one from the Alexandria database"}, "ground_state": {"method": "r²SCAN+rVV10", "program": "our DFT code", "energy_above_hull_meV_per_atom": 134, "magnetic_order": "none"}, "notes_on_the_results": {"notes": ["The basins leave out 5% of the cell, where the density is under 0.001 electrons per bohr³."]}, "run_times": {"this_property": ["Our DFT code, r²SCAN+rVV10 single point with Bader charges (10 atoms, 100 k-points): 41 s on 4 vCPUs (Intel Xeon)."]}}